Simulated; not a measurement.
{"material": "amorphous Sc₀.₆Y₀.₄O₁.₅ on monolayer MoS₂", "family": "amorphous insulators on monolayer channels", "design": {"channel": "MoS2", "host": "Sc", "guest": "Y", "share": 0.4, "nitrogen": 0}, "what": "one periodic stack of amorphous Sc₀.₆Y₀.₄O₁.₅ and monolayer MoS₂, with two interfaces", "formula": "Mo12Sc28Y18H8O73S24", "method": "A stack is periodic, with one perfect trigonal prismatic sheet of 12 formula units between the two faces of a film of the insulator. The film was melted and quenched alone by the learned potential PET-MAD, with every mass set to 25 u, and four hydrogens on each face, which extra anions balance (two H₂O in an oxide). Restraints kept it within 21 Å, the anions apart, and each hydrogen on an anion near its face. That potential, with D3's dispersion, laid the sheet on the film and set the stack's height. Then r²SCAN+rVV10 relaxed its atoms for up to about eight steps at Γ, and r²SCAN at one other k-point lined up the sheet and the film's middle by the potentials at their atoms. The insulator's edges are medians over 6 cells of the glass alone, which PET-MAD quenched and r²SCAN relaxed. They are from PBE0 with 1/ε∞ of exact exchange, in one snapshot of PET-MAD's zero-point and 300 K vibrations. The sheet is cut from the 2H crystal, as r²SCAN+rVV10 relaxes that. Its edges are the free sheet's in HSE06, each moved as spin–orbit coupling moves r²SCAN's. The code is our DFT code, but for the crystal, the spin–orbit shifts and the glass's ε∞, which are VASP's.", "check_against_measurements": {"summary": "This method failed its check, against 20 barriers for holes by photoemission on MoS₂ and WS₂ of one or more layers. A change of insulator was 1.31 eV off (root mean square), where 0.5 was allowed and predicting no change gives 1.28. The values were 1.0 eV off, and the worst, one each of TiO₂ and ZnO, 2.5 eV. Three changes of channel on silica were 0.95 eV off, against 0.57. Six conduction edges by internal photoemission were from 0.4 eV too low to 1.4 eV too high. These figures are from before hydrogen was tethered to the anions in the melt. The channel's gap, which the barrier for electrons subtracts, is unchecked, as are the density, the permittivity and the bonds.", "properties": {}}, "caveats": ["The barriers rest on the dipoles of the film's faces, which the potential and the assumed amount of hydrogen set, and the standard errors leave that out. The potential feels no long-range field, and nothing keeps a film unpolarised. So a stack's barriers are for the film's middle, between faces whose own can differ by 2 eV. An insulator that is grown on a sheet may meet it quite differently, and its screening of the sheet's gap isn't included.", "A stack has a gap if r²SCAN gives it over 0.3 eV at its one k-point. The others are averaged in, and the mean is unsound if they are the majority.", "By our own rule, a cell is partly crystallised if its cations' strongest Bragg peak is over half a perfect crystal's. Glassy ones have 0.15 to 0.4 of it, and some lie between.", "The hybrid's gaps of these glasses can miss those of real films by about 2 eV either way. Silica's is 9.9 eV against a measured 8.9 (Afanas'ev and Stesmans, 2000).", "The quick quench leaves defects in some films, such as molecules of water, or silicon with under four anions."], "this_stack": {"electron_barrier_ev": 3.132, "hole_barrier_ev": 0.595, "r2scan_gap_at_one_k_point_ev": 1.603}, "mean_of_all_stacks": {"electron_barrier_ev": 3.191, "hole_barrier_ev": 0.532, "percent_with_a_gap": 100.0}, "partly_crystallised": false, "strongest_bragg_peak_of_the_cations": 0.253, "closest_pair_across_without_hydrogen": {"atoms": "S–O", "angstrom": 2.98}, "hydrogens_on_no_anion": 0, "oxygens_with_two_or_more_hydrogens": 0, "quench_ps": 13.8, "structure_from_learned_potential": {"lattice_angstrom": [[11.0, 0.0, 0.0], [-5.5, 9.526, 0.0], [0.0, 0.0, 23.885]], "sites_fractional": [["Mo", 0.1726, 0.6653, 0.0571], ["S", 0.8402, 0.3316, 0.9929], ["S", 0.8377, 0.3335, 0.1226], ["Mo", 0.3392, 0.9976, 0.0577], ["S", 0.0062, 0.6655, 0.9918], ["S", 0.0069, 0.6652, 0.1225], ["Mo", 0.1742, 0.1653, 0.0592], ["S", 0.8398, 0.8322, 0.9931], ["S", 0.8395, 0.8306, 0.1238], ["Mo", 0.3398, 0.4984, 0.0578], ["S", 0.0068, 0.1637, 0.9964], ["S", 0.0062, 0.1647, 0.1241], ["Mo", 0.5058, 0.8314, 0.0575], ["S", 0.1723, 0.4974, 0.9927], ["S", 0.1735, 0.5006, 0.1229], ["Mo", 0.5068, 0.3326, 0.0578], ["S", 0.1726, 0.9989, 0.993], ["S", 0.1719, 0.9976, 0.1223], ["Mo", 0.6749, 0.6656, 0.0581], ["S", 0.338, 0.3304, 0.9936], ["S", 0.3414, 0.3333, 0.1235], ["Mo", 0.8392, 0.9961, 0.0591], ["S", 0.5081, 0.6646, 0.9928], ["S", 0.5076, 0.6664, 0.1224], ["Mo", 0.6728, 0.166, 0.0581], ["S", 0.3398, 0.8321, 0.9921], ["S", 0.3393, 0.8308, 0.1225], ["Mo", 0.8404, 0.4996, 0.0574], ["S", 0.5063, 0.1653, 0.9927], ["S", 0.5051, 0.1652, 0.1232], ["Mo", 0.0049, 0.8305, 0.0577], ["S", 0.6742, 0.4993, 0.9926], ["S", 0.6737, 0.4989, 0.1228], ["Mo", 0.0059, 0.3324, 0.0588], ["S", 0.6743, 0.9995, 0.9937], ["S", 0.6719, 0.9987, 0.1231], ["Y", 0.7911, 0.1606, 0.2906], ["Y", 0.1181, 0.7949, 0.3118], ["O", 0.8761, 0.4683, 0.8504], ["O", 0.0551, 0.2154, 0.6712], ["O", 0.6224, 0.3782, 0.517], ["Sc", 0.6481, 0.7619, 0.5779], ["O", 0.2333, 0.1914, 0.2462], ["O", 0.1495, 0.5095, 0.3437], ["Sc", 0.9156, 0.1797, 0.519], ["Sc", 0.2828, 0.024, 0.629], ["Y", 0.3138, 0.5033, 0.5286], ["O", 0.6486, 0.9826, 0.4183], ["Sc", 0.7812, 0.8163, 0.3087], ["Y", 0.9597, 0.7554, 0.5904], ["O", 0.9401, 0.5982, 0.3429], ["O", 0.8052, 0.2999, 0.362], ["Y", 0.9425, 0.6746, 0.8185], ["O", 0.3659, 0.775, 0.4196], ["O", 0.5297, 0.5466, 0.5608], ["Sc", 0.0617, 0.3634, 0.6248], ["O", 0.609, 0.1039, 0.5121], ["O", 0.6224, 0.256, 0.6383], ["Sc", 0.564, 0.3997, 0.6036], ["Sc", 0.4164, 0.587, 0.6798], ["O", 0.4819, 0.9512, 0.7923], ["Y", 0.7228, 0.4323, 0.3189], ["O", 0.6849, 0.1893, 0.8639], ["O", 0.7297, 0.8827, 0.8584], ["O", 0.6867, 0.3137, 0.7514], ["O", 0.4372, 0.975, 0.6135], ["Sc", 0.4577, 0.1634, 0.5067], ["O", 0.8001, 0.7962, 0.6343], ["Y", 0.8575, 0.0097, 0.6747], ["O", 0.8402, 0.8877, 0.746], ["Sc", 0.8911, 0.6818, 0.4132], ["O", 0.1, 0.9822, 0.584], ["Y", 0.6371, 0.3616, 0.8356], ["O", 0.3101, 0.3943, 0.3512], ["O", 0.4934, 0.4338, 0.8749], ["O", 0.4965, 0.6775, 0.3474], ["O", 0.5905, 0.7561, 0.492], ["O", 0.1075, 0.8483, 0.4021], ["Sc", 0.0853, 0.2768, 0.752], ["O", 0.2912, 0.6835, 0.6992], ["O", 0.5124, 0.1845, 0.4198], ["O", 0.0573, 0.6378, 0.5529], ["O", 0.97, 0.5782, 0.4531], ["O", 0.3662, 0.2048, 0.5749], ["Sc", 0.6561, 0.1085, 0.5984], ["O", 0.3542, 0.5034, 0.2392], ["Sc", 0.8767, 0.2888, 0.8369], ["O", 0.1557, 0.7641, 0.7799], ["O", 0.1565, 0.8035, 0.6431], ["O", 0.8789, 0.2991, 0.4668], ["Sc", 0.3164, 0.9887, 0.408], ["O", 0.4113, 0.4609, 0.4527], ["Sc", 0.7989, 0.4147, 0.6821], ["Y", 0.052, 0.0409, 0.3778], ["Y", 0.1533, 0.3364, 0.2834], ["O", 0.998, 0.4515, 0.6846], ["O", 0.8899, 0.1703, 0.7726], ["Y", 0.4038, 0.1322, 0.2778], ["Sc", 0.4008, 0.3014, 0.3959], ["O", 0.4993, 0.651, 0.7601], ["O", 0.9878, 0.8918, 0.3013], ["O", 0.6957, 0.6194, 0.2836], ["Y", 0.5732, 0.6557, 0.8485], ["O", 0.6962, 0.0606, 0.6728], ["O", 0.9847, 0.1653, 0.3313], ["Sc", 0.5147, 0.8657, 0.3526], ["O", 0.2432, 0.9182, 0.238], ["Y", 0.8554, 0.4484, 0.53], ["O", 0.8934, 0.6184, 0.7214], ["Sc", 0.6112, 0.5481, 0.4808], ["O", 0.4195, 0.1546, 0.8313], ["O", 0.0206, 0.8933, 0.8393], ["O", 0.1752, 0.5166, 0.4596], ["O", 0.9825, 0.0642, 0.4716], ["O", 0.5006, 0.3487, 0.3185], ["O", 0.8719, 0.2844, 0.582], ["O", 0.7671, 0.9885, 0.5559], ["O", 0.2826, 0.1547, 0.4619], ["O", 0.2722, 0.1107, 0.3546], ["O", 0.7907, 0.5228, 0.6099], ["O", 0.6901, 0.5194, 0.4071], ["Sc", 0.9191, 0.9989, 0.8185], ["O", 0.5167, 0.7587, 0.6331], ["Sc", 0.0967, 0.6646, 0.7045], ["Sc", 0.9936, 0.4522, 0.3975], ["O", 0.8317, 0.8383, 0.3925], ["O", 0.3314, 0.9389, 0.4901], ["Y", 0.2192, 0.0111, 0.7889], ["O", 0.8218, 0.7268, 0.5018], ["O", 0.636, 0.2251, 0.2694], ["O", 0.9645, 0.3125, 0.2373], ["O", 0.5386, 0.4957, 0.6726], ["O", 0.1258, 0.14, 0.7818], ["O", 0.9677, 0.1863, 0.8734], ["Y", 0.718, 0.6673, 0.7197], ["O", 0.6823, 0.9318, 0.2968], ["Y", 0.5473, 0.1014, 0.721], ["Sc", 0.6916, 0.1804, 0.4291], ["Sc", 0.1799, 0.7022, 0.4841], ["O", 0.3304, 0.0685, 0.7076], ["O", 0.1169, 0.2845, 0.5479], ["Y", 0.3391, 0.7227, 0.7895], ["Sc", 0.7879, 0.8843, 0.4675], ["O", 0.3446, 0.721, 0.5359], ["O", 0.2616, 0.5116, 0.6185], ["Sc", 0.3148, 0.5576, 0.3951], ["Sc", 0.167, 0.1337, 0.5289], ["Sc", 0.4936, 0.882, 0.4857], ["O", 0.4333, 0.736, 0.8698], ["Y", 0.5923, 0.9618, 0.8709], ["O", 0.7168, 0.5942, 0.8086], ["O", 0.3784, 0.9394, 0.3329], ["Sc", 0.4894, 0.5248, 0.2997], ["O", 0.1634, 0.4643, 0.8], ["Sc", 0.3297, 0.764, 0.6172], ["H", 0.3764, 0.5487, 0.2033], ["H", 0.1534, 0.0969, 0.2462], ["H", 0.1941, 0.9218, 0.2052], ["H", 0.9545, 0.3597, 0.2053], ["H", 0.4122, 0.3651, 0.8947], ["H", 0.4586, 0.0926, 0.8329], ["H", 0.1925, 0.4461, 0.8356], ["H", 0.9978, 0.1891, 0.9115]]}, "structure_after_r2scan": {"lattice_angstrom": [[11.0, 0.0, 0.0], [-5.5, 9.526, 0.0], [0.0, 0.0, 23.885]], "sites_fractional": [["Mo", 0.1972, 0.6894, 0.0538], ["S", 0.8633, 0.3549, 0.9894], ["S", 0.8622, 0.3571, 0.1198], ["Mo", 0.3636, 0.0226, 0.0548], ["S", 0.0298, 0.6894, 0.9885], ["S", 0.0311, 0.6891, 0.1197], ["Mo", 0.1971, 0.1892, 0.0561], ["S", 0.8634, 0.8559, 0.9896], ["S", 0.8643, 0.8553, 0.121], ["Mo", 0.3632, 0.522, 0.0554], ["S", 0.031, 0.1887, 0.9917], ["S", 0.0302, 0.1889, 0.1215], ["Mo", 0.53, 0.8552, 0.0548], ["S", 0.1964, 0.5207, 0.9893], ["S", 0.1964, 0.524, 0.1202], ["Mo", 0.5298, 0.3559, 0.0553], ["S", 0.1969, 0.0234, 0.9894], ["S", 0.1965, 0.0221, 0.1197], ["Mo", 0.6976, 0.6891, 0.0555], ["S", 0.3615, 0.3544, 0.991], ["S", 0.3639, 0.356, 0.1214], ["Mo", 0.8636, 0.0215, 0.0557], ["S", 0.5309, 0.6874, 0.9899], ["S", 0.5306, 0.6895, 0.1206], ["Mo", 0.696, 0.1896, 0.0553], ["S", 0.365, 0.8577, 0.9886], ["S", 0.3632, 0.855, 0.1198], ["Mo", 0.8638, 0.5228, 0.0543], ["S", 0.5302, 0.1902, 0.9895], ["S", 0.5288, 0.1887, 0.1209], ["Mo", 0.03, 0.8556, 0.0545], ["S", 0.6967, 0.5224, 0.9894], ["S", 0.6977, 0.5223, 0.1206], ["Mo", 0.0297, 0.3558, 0.0556], ["S", 0.6979, 0.0236, 0.9904], ["S", 0.696, 0.0221, 0.1207], ["Y", 0.7859, 0.1544, 0.2944], ["Y", 0.1099, 0.7946, 0.3114], ["O", 0.8646, 0.4556, 0.8498], ["O", 0.0579, 0.2094, 0.6748], ["O", 0.618, 0.3717, 0.5186], ["Sc", 0.6428, 0.7578, 0.5796], ["O", 0.2283, 0.19, 0.246], ["O", 0.1446, 0.5019, 0.3443], ["Sc", 0.9103, 0.1737, 0.5193], ["Sc", 0.2751, 0.0175, 0.6312], ["Y", 0.3092, 0.4986, 0.5294], ["O", 0.6367, 0.9813, 0.4162], ["Sc", 0.77, 0.8087, 0.3121], ["Y", 0.9531, 0.7496, 0.5918], ["O", 0.9363, 0.5951, 0.3435], ["O", 0.8006, 0.2978, 0.3638], ["Y", 0.9319, 0.6635, 0.8184], ["O", 0.3608, 0.7676, 0.4193], ["O", 0.5256, 0.5413, 0.5623], ["Sc", 0.0572, 0.3518, 0.6261], ["O", 0.602, 0.0984, 0.5129], ["O", 0.6166, 0.247, 0.6418], ["Sc", 0.558, 0.3921, 0.6043], ["Sc", 0.408, 0.5796, 0.6793], ["O", 0.4695, 0.942, 0.7942], ["Y", 0.7178, 0.4277, 0.3201], ["O", 0.6754, 0.1776, 0.8654], ["O", 0.7219, 0.8781, 0.8621], ["O", 0.6988, 0.2899, 0.7569], ["O", 0.4301, 0.9691, 0.6165], ["Sc", 0.4504, 0.1573, 0.5071], ["O", 0.7944, 0.7936, 0.6373], ["Y", 0.8551, 0.0063, 0.6849], ["O", 0.8365, 0.8683, 0.7523], ["Sc", 0.8878, 0.6764, 0.4137], ["O", 0.0944, 0.9752, 0.5848], ["Y", 0.6266, 0.3518, 0.8371], ["O", 0.3061, 0.3893, 0.3514], ["O", 0.4887, 0.4302, 0.8771], ["O", 0.4929, 0.6719, 0.3465], ["O", 0.5847, 0.7451, 0.4908], ["O", 0.1008, 0.8444, 0.4024], ["Sc", 0.0857, 0.2633, 0.7561], ["O", 0.2851, 0.6774, 0.6999], ["O", 0.5052, 0.1801, 0.4198], ["O", 0.0549, 0.6332, 0.5547], ["O", 0.9663, 0.5741, 0.4545], ["O", 0.3615, 0.1977, 0.5762], ["Sc", 0.65, 0.1009, 0.5984], ["O", 0.3463, 0.4986, 0.2378], ["Sc", 0.848, 0.2739, 0.8229], ["O", 0.1467, 0.7532, 0.7813], ["O", 0.1487, 0.7972, 0.6451], ["O", 0.8753, 0.2955, 0.4683], ["Sc", 0.3106, 0.9823, 0.4082], ["O", 0.4056, 0.4539, 0.4534], ["Sc", 0.7949, 0.4034, 0.6833], ["Y", 0.0458, 0.0352, 0.3803], ["Y", 0.1461, 0.3328, 0.2858], ["O", 0.9924, 0.4436, 0.6841], ["O", 0.8828, 0.1441, 0.7661], ["Y", 0.3982, 0.1272, 0.2795], ["Sc", 0.3952, 0.296, 0.3968], ["O", 0.494, 0.6467, 0.7599], ["O", 0.9781, 0.8885, 0.3023], ["O", 0.6894, 0.6132, 0.2847], ["Y", 0.5699, 0.6512, 0.8459], ["O", 0.6868, 0.0432, 0.6716], ["O", 0.9802, 0.1627, 0.3339], ["Sc", 0.5051, 0.8588, 0.352], ["O", 0.2321, 0.9184, 0.2358], ["Y", 0.8523, 0.4441, 0.5318], ["O", 0.8838, 0.6034, 0.723], ["Sc", 0.606, 0.5431, 0.4819], ["O", 0.4141, 0.1466, 0.8347], ["O", 0.0145, 0.8804, 0.8452], ["O", 0.1712, 0.5111, 0.4602], ["O", 0.98, 0.0595, 0.4731], ["O", 0.4951, 0.3423, 0.319], ["O", 0.8644, 0.274, 0.5838], ["O", 0.7547, 0.9773, 0.5503], ["O", 0.276, 0.147, 0.4625], ["O", 0.2651, 0.1047, 0.3549], ["O", 0.7839, 0.5151, 0.6124], ["O", 0.6854, 0.5141, 0.4081], ["Sc", 0.9154, 0.987, 0.8225], ["O", 0.5069, 0.7502, 0.633], ["Sc", 0.0892, 0.655, 0.7054], ["Sc", 0.9897, 0.4469, 0.3992], ["O", 0.8271, 0.8329, 0.3951], ["O", 0.3277, 0.9321, 0.4896], ["Y", 0.2155, 0.9956, 0.7925], ["O", 0.8185, 0.7197, 0.505], ["O", 0.6309, 0.2182, 0.2706], ["O", 0.9559, 0.2999, 0.237], ["O", 0.5281, 0.4849, 0.6739], ["O", 0.1211, 0.1231, 0.7857], ["O", 0.9649, 0.1962, 0.8644], ["Y", 0.7118, 0.6559, 0.7182], ["O", 0.6765, 0.9269, 0.2977], ["Y", 0.5385, 0.0842, 0.7191], ["Sc", 0.6847, 0.1783, 0.4307], ["Sc", 0.1765, 0.6976, 0.485], ["O", 0.3241, 0.0578, 0.7107], ["O", 0.1118, 0.2791, 0.5494], ["Y", 0.3293, 0.7105, 0.7901], ["Sc", 0.7866, 0.8758, 0.4717], ["O", 0.3417, 0.7167, 0.536], ["O", 0.2539, 0.5071, 0.6189], ["Sc", 0.3118, 0.552, 0.3957], ["Sc", 0.161, 0.1273, 0.5299], ["Sc", 0.4918, 0.8765, 0.4849], ["O", 0.4238, 0.7233, 0.8709], ["Y", 0.5781, 0.9506, 0.873], ["O", 0.7052, 0.5777, 0.8077], ["O", 0.367, 0.931, 0.3317], ["Sc", 0.4827, 0.5166, 0.299], ["O", 0.155, 0.4582, 0.797], ["Sc", 0.3198, 0.7559, 0.6173], ["H", 0.3626, 0.5743, 0.2132], ["H", 0.147, 0.0966, 0.249], ["H", 0.1775, 0.9321, 0.2077], ["H", 0.9363, 0.3485, 0.2081], ["H", 0.397, 0.359, 0.8889], ["H", 0.4554, 0.0863, 0.8312], ["H", 0.1579, 0.4392, 0.8364], ["H", 0.9959, 0.2146, 0.9027]]}, "definitions": "The barrier for holes is the channel's valence edge less the insulator's, and that for electrons is the insulator's conduction edge less the channel's. By our own rule, the glass's valence edge passes over one filled level for every 20 anions, which in oxides usually puts it 0.2 to 0.7 eV under the highest, and with nitrogen can put it further. Its conduction edge passes over up to as many empty levels that are spread over fewer than ten atoms.", "run_times": ["r²SCAN and HSE06 on the channel in our DFT code, 2 runs (3 to 12 atoms): 8 to 30 s each on 16 vCPUs (AMD EPYC, Intel Xeon).", "melt, quench and vibrations of the glass with PET-MAD, 6 runs (100 atoms): 2,386 to 2,491 s each on 4 vCPUs (AMD EPYC).", "r²SCAN relaxation of the glass in our DFT code, 6 runs (100 atoms): 140 to 402 s each on 16 vCPUs (AMD EPYC, Intel Xeon).", "levels of the glass in our DFT code, once with HSE06 and twice with dielectric-dependent PBE0, 6 runs (100 atoms): 221 to 456 s each on 16 vCPUs (AMD EPYC, Intel Xeon).", "melt and quench of the film with PET-MAD, 16 runs (127 atoms): 1,159 to 7,554 s each on 4 vCPUs (AMD EPYC, Intel Xeon).", "relaxation of the sheet on the film with PET-MAD and D3, 16 runs (163 atoms): 347 to 991 s each on 4 vCPUs (AMD EPYC, Intel Xeon).", "r²SCAN+rVV10 relaxation of the stack in our DFT code, 16 runs (163 atoms): 68 to 150 s each on 16 vCPUs (AMD EPYC, Intel Xeon)."]}